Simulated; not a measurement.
{"formula": "La3Y13", "space_group": "Amm2", "property": "relaxed structure and formation energy", "method": {"name": "r²SCAN", "program": "dft", "known_error": "On alloys and other crystals with few anions or none in our tests, it missed measured formation enthalpies by 0.05 eV per atom and volumes by 1.5% on average. Its competing phases and elements may have used any of our builds. Put on one zero, their energies agreed within 0.13 meV per atom in nine of ten, but about one magnetic run in fifty ended in another state."}, "notes": ["A learned potential took the relaxation's first steps, and DFT finished it. No distortion of lower symmetry was looked for, except any that an order of spins or orbitals brings, so the crystal may be unstable against one.", "The hull is built from a list of measured and predicted phases of these elements, in the same method. Most of those were relaxed by a learned potential and then loosely by DFT, which in a few left the potential's cell as it was.", "In our tests the cohesive energies of 22 transition metals missed by 0.4 eV per atom on average, and a compound carries its elements' errors in proportion.", "The states at the Fermi level are averaged over about 0.1 eV.", "A label such as La1 counts that element's sites, in the structure's order.", "The formation energy is relative to double hcp La and hcp Y (ferromagnetic in r²SCAN, unlike the real metal; the moments lower that metal by about 40 meV per Y atom).", "Our list of phases has no other structure of this formula, so none was compared."], "caution": "Some of these results are doubtful; see the notes after them.", "structure": {"cell": {"a": 7.381, "b": 11.731, "c": 12.793}, "sites": [["La", "2a", 0, 0, 0], ["La", "4c", 0.2523, 0, 0.2537], ["Y", "2a", 0, 0, 0.5043], ["Y", "2b", 0.5, 0, 0.5043], ["Y", "2b", 0.5, 0, 0.9993], ["Y", "4c", 0.2499, 0, 0.7502], ["Y", "4d", 0, 0.2482, 0.8356], ["Y", "4e", 0.5, 0.246, 0.8356], ["Y", "8f", 0.251, 0.2476, 0.5844]], "relaxed_in": "r²SCAN", "before_relaxation": {"source": "a calculated one from the Alexandria database", "space_group": "Amm2", "cell": {"a": 7.359, "b": 11.495, "c": 12.716}, "sites": [["La", "2a", 0, 0, 0], ["La", "4c", 0.2525, 0, 0.252], ["Y", "2a", 0, 0, 0.5027], ["Y", "2b", 0.5, 0, 0.5029], ["Y", "2b", 0.5, 0, 0.9983], ["Y", "4c", 0.2499, 0, 0.7486], ["Y", "4d", 0, 0.248, 0.8334], ["Y", "4e", 0.5, 0.2455, 0.8329], ["Y", "8f", 0.2507, 0.2463, 0.5832]]}}, "values": {"formation_energy_eV_per_atom": 0.027, "energy_above_hull_meV_per_atom": 27, "cohesive_energy_eV_per_atom": 4.06, "band_gap_eV": 0.0, "states_at_fermi_level_per_eV_per_atom": 1.04, "unenhanced_sommerfeld_coefficient_mJ_per_K2_per_mol_of_atoms": 2.45, "density_g_per_cm3": 4.72, "volume_Å3_per_atom": 34.61, "magnetic_order": "antiferromagnetic", "kind_of_order_is_decided_in_this_method": false, "net_moment_μB_per_formula_unit": 0.0, "dimensions_of_bonding": 3, "is_polar": true, "nearest_neighbours_Å": {"Y–Y": 3.57, "La–Y": 3.59}, "neighbours": {"La1": "10 Y (2 at 3.59, 4 at 3.66 and 4 at 3.69 Å) and 2 La at 3.74 Å [anticuboctahedron]", "La2": "9 Y at 3.65 to 3.73 Å and 3 La (1 at 3.66, 1 at 3.72 and 1 at 3.74 Å) [anticuboctahedron]", "Y1, Y2, Y6 and Y7": "10 Y at 3.57 to 3.71 Å and 2 La at 3.65 to 3.71 Å [anticuboctahedron]", "Y3": "8 Y (2 at 3.57, 4 at 3.65 and 2 at 3.68 Å) and 4 La (2 at 3.69 and 2 at 3.73 Å) [anticuboctahedron]", "Y4": "11 Y at 3.60 to 3.69 Å and 1 La at 3.69 Å [anticuboctahedron]", "Y5": "3 La (1 at 3.59 and 2 at 3.65 Å) and 9 Y at 3.62 to 3.71 Å [anticuboctahedron]"}, "lowest_mixture_of_other_formulas": [{"formula": "Y", "share_of_atoms": 0.812}, {"formula": "La", "share_of_atoms": 0.188}], "energy_above_that_mixture_meV_per_atom": 27}, "notes_on_the_results": {"notes": ["The relaxed crystal is itself among the listed phases, one from Alexandria.", "The magnetic order is undecided, since the lowest states are too close to rank with confidence. DFT often gives a metal weak moments that the real one lacks, so this one's may not be real."]}, "run_times": {"relaxation_and_ground_state": ["The learned potential PET-MAD, first guess at the structure, which DFT may not use (16 atoms): 17 s on 4 vCPUs (AMD EPYC).", "r²SCAN single point, 2 runs (16 atoms): 30 s (54 k-points, light settings) and 1.7 min (3×3×3 k-mesh, spin-polarised) on 4 vCPUs (AMD EPYC).", "r²SCAN single point, 60 runs (spin-polarised): from 22 s (16 atoms, 54 k-points, light settings) to 3.7 min (32 atoms, 32 k-points, light settings) on 16 vCPUs, summing to 75 min.", "r²SCAN relaxation, 3 runs (spin-polarised): from 1.7 min (32 atoms, 54 k-points, 4 steps) to 2.1 min (16 atoms, 105 k-points, 5 steps) on 16 vCPUs (AMD EPYC), summing to 5.5 min.", "r²SCAN single point (32 atoms, 32 k-points, spin-polarised, light settings): 6.2 min on 16 vCPUs (AMD EPYC).", "r²SCAN single point with band energies (32 atoms, 90 k-points, bands at 48 k-points, spin-polarised): 2.6 min on 16 vCPUs (AMD EPYC).", "Together these used 24 vCPU-hours."]}}